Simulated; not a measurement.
{"material": "amorphous SiO₂/largely crystalline HfO₂ with an oxide layer of 50% Ge and 50% Ho", "family": "dipole layers between amorphous silica and largely crystalline hafnia", "design": {"dopant": "Ho", "codopant": "Ge", "share": 50}, "added_cations_1e14_per_cm2": {"Ge": 3.63, "Ho": 3.63}, "method": "Learned potentials made this structure. NEP89 quenched the two films, and PET-MAD relaxed them, and then, with every mass set to 25 u, melted the middle of the stack at 5000 K, held it at 3200 K for 4.5 ps, cooled it to 1400 K in 9 ps and then to 100 K, and relaxed it. r²SCAN in our DFT code at 500 eV (PAW, Γ point, dipole correction) then relaxed it for up to 12 steps, towards 0.12 eV/Å. Atoms tagged 0 stayed where the potentials put them, and those tagged 2 moved as one body. The undoped stacks' and crystalline oxides' values were calculated beforehand in our DFT code, with the same PAW files. A threshold shift is the vacuum step of a blank, which is the same stack with a layer of HfO₂, less this stack's. The learned potential is poor for open 4f shells, so it melted Y in place of Ho, and only the DFT relaxation tells the two apart. There Ho is trivalent, with its 4f electrons held in the core, so their levels are left out of the gap.", "check_against_measurements": "This method missed its check: for six elements, differences between mean shifts were 0.32 V off, where 0.25 was allowed and predicting no change gives 0.44. That supports a large change's direction, and not its size. The other quantities are unchecked. No measured shift was compared for Ge. No measured shift was compared for Ho.", "limits": "There is no silicon channel, gate metal or fixed charge, and the layer was put at the interface by hand. The potentials have no explicit long-range electrostatics. PET-MAD's energies favour large dipoles more than r²SCAN's do, so it probably exaggerates differences between layers. The slab's free faces can set its gap. The melt's height is fixed by an assumed volume for each oxide, which the added thickness mostly repeats.", "note": "This is one small glass. Its step scatters from glass to glass by 0.6 to 1.2 V, depending on the layer, so only the mean of many is a prediction. A state's shares are as our DFT code divides it among the atoms, and another division would give other shares.", "caution": "Some of these results are doubtful; see the notes after them.", "zero_of_the_shifts": "The blank only adds HfO₂ to HfO₂, which should shift nothing, yet its vacuum step lies 0.26 ± 0.05 V from that of the stack with no layer, for an unknown cause. So the zero of these shifts is unsure by about that much, and those from the blank were mostly more negative than the measured ones. This layer's mean shift is negative from the blank and positive from the stack with no layer, so the calculation doesn't show which way it moves a threshold.", "threshold_shift_of_all_cells_V": {"mean": -0.225, "standard_error": 0.069, "cells": 126, "mean_from_the_stack_with_no_layer": 0.033}, "r2SCAN": {"vacuum_step_hafnia_less_silica_eV": -0.726, "slab_gap_eV": 3.514, "highest_filled_state_shares": {"Si": 0.0, "O": 0.93, "Hf": 0.06, "Ho": 0.0, "Ge": 0.0}, "lowest_empty_state_shares": {"Si": 0.1, "O": 0.59, "Hf": 0.01, "Ho": 0.08, "Ge": 0.22}, "threshold_shift_V": -1.676, "largest_force_left_eV_per_angstrom": 0.11, "dopants": {"Ge": {"effective_coordination_number": 3.89, "oxygen_bond_angstrom": 1.753, "share_of_its_oxygens_on_Si": 0.5, "share_of_its_oxygens_on_Hf": 0.14}, "Ho": {"effective_coordination_number": 5.09, "oxygen_bond_angstrom": 2.248, "share_of_its_oxygens_on_Si": 0.47, "share_of_its_oxygens_on_Hf": 0.47}}, "Si_O_Si_bridges": 40, "oxygens_on_one_Si": 16, "O_O_bonds": 0}, "structure_from_the_learned_potentials": {"cell_angstrom": [10.5, 10.5, 29.0], "elements": "Si O O O O O Si Si Si O O Si O O O O Si O Si O O Si Si O O O Si O O Si O O Si Si O Si O Si O O Si Si Si O O O O O Si O O O O O O O O O Si O O O Si O Si O Si O O O Si O Hf Hf Hf O O O O O O O O O O O O Hf Hf Hf O O Hf Hf Hf O Hf Hf O Hf Hf O O O O O Hf O O O Hf Hf O Hf O O O Hf O Hf O O O O O O O O Hf O O O O O O Hf Hf Hf O Hf O O O O O O Ho Ho Ge O O O O O O Ho O Ge O O Ho Ge O O Ge O", "tags": "1110001011101001010110000001010001111000110010010101001010110110100101012222112221122111111211222121212111221111211122122111122222122121222111221111111111111111111111", "positions_angstrom": [[9.607, 6.157, 10.954], [8.952, 5.201, 9.809], [5.697, 9.061, 9.987], [1.648, 9.165, 5.539], [3.771, 7.743, 5.161], [7.476, 1.032, 5.802], [5.089, 4.26, 14.922], [8.667, 5.42, 8.215], [2.266, 8.441, 16.689], [1.821, 10.367, 12.026], [5.216, 3.716, 11.006], [5.131, 8.196, 5.948], [5.097, 4.832, 13.368], [7.151, 5.95, 8.095], [3.136, 3.356, 7.105], [9.206, 7.667, 10.482], [9.757, 3.975, 6.193], [9.072, 6.054, 12.489], [4.71, 3.02, 7.077], [3.567, 4.055, 15.453], [2.006, 4.304, 9.285], [0.182, 9.459, 6.155], [2.316, 7.725, 5.858], [6.136, 0.165, 7.824], [9.752, 8.157, 5.818], [8.655, 4.036, 7.382], [6.038, 0.501, 6.265], [4.069, 9.096, 11.968], [9.465, 2.635, 5.388], [1.82, 4.647, 10.858], [4.958, 1.707, 6.139], [1.26, 6.576, 5.438], [10.224, 6.617, 6.003], [4.754, 8.068, 10.841], [3.154, 5.255, 11.543], [5.082, 2.322, 10.145], [1.542, 7.469, 17.76], [5.891, 5.716, 7.107], [1.317, 1.88, 8.406], [0.708, 3.971, 6.91], [6.526, 10.35, 9.401], [4.741, 5.076, 11.822], [0.189, 0.71, 8.565], [9.818, 6.382, 7.574], [4.164, 1.373, 13.007], [0.458, 9.828, 7.731], [9.933, 0.17, 5.439], [6.274, 1.208, 10.289], [9.016, 1.282, 6.156], [1.53, 3.215, 11.595], [6.062, 6.858, 5.932], [0.055, 0.611, 10.128], [9.345, 1.273, 7.776], [4.539, 5.926, 7.998], [3.553, 7.649, 9.824], [2.402, 7.455, 7.468], [9.774, 9.658, 12.01], [9.585, 5.311, 5.265], [0.294, 0.35, 11.66], [3.736, 1.355, 10.346], [4.741, 8.423, 7.519], [5.299, 6.629, 11.437], [7.562, 9.083, 13.906], [5.104, 2.772, 8.621], [8.546, 8.993, 11.124], [5.697, 9.625, 5.442], [1.774, 3.389, 7.975], [0.684, 5.783, 10.974], [5.662, 4.224, 6.507], [5.604, 2.681, 15.025], [3.788, 7.325, 8.275], [8.04, 9.89, 9.853], [4.352, 4.472, 23.399], [7.852, 9.725, 23.417], [6.102, 1.808, 22.302], [7.852, 0.693, 22.025], [2.598, 7.098, 20.217], [7.862, 2.158, 18.086], [6.103, 8.43, 23.786], [4.353, 3.219, 21.814], [7.855, 8.474, 21.832], [6.342, 8.476, 14.757], [4.078, 10.03, 14.979], [6.1, 5.62, 23.832], [6.098, 0.374, 23.838], [6.007, 5.257, 15.8], [6.204, 2.377, 20.172], [2.441, 0.69, 18.524], [4.228, 8.266, 19.657], [6.19, 5.958, 17.659], [6.038, 7.171, 20.205], [4.352, 0.692, 22.017], [5.202, 8.978, 16.337], [0.849, 3.414, 19.702], [4.351, 9.727, 23.414], [0.851, 0.693, 22.018], [0.852, 4.474, 23.404], [8.109, 3.512, 19.726], [4.354, 8.472, 21.83], [6.313, 0.819, 18.765], [7.85, 4.472, 23.402], [0.94, 7.423, 13.439], [2.602, 0.376, 23.835], [4.801, 4.532, 18.248], [9.325, 0.496, 16.468], [2.508, 4.403, 19.249], [2.603, 7.062, 22.311], [9.598, 3.18, 23.778], [9.58, 1.97, 20.191], [4.407, 1.546, 18.622], [4.215, 3.257, 19.66], [1.011, 8.288, 19.667], [9.605, 8.433, 23.788], [7.662, 8.286, 19.553], [9.794, 4.547, 19.77], [0.593, 9.949, 18.58], [7.852, 5.948, 22.019], [9.601, 1.811, 22.306], [5.732, 9.614, 19.537], [9.603, 7.064, 22.312], [2.604, 5.621, 23.832], [8.139, 10.204, 19.172], [9.585, 7.641, 20.032], [6.122, 0.184, 16.828], [2.536, 2.015, 20.208], [2.603, 3.181, 23.77], [0.847, 3.22, 21.82], [9.603, 0.376, 23.839], [2.602, 1.81, 22.3], [7.851, 3.221, 21.817], [2.773, 1.344, 16.695], [9.602, 5.621, 23.832], [0.853, 5.945, 22.018], [1.368, 9.239, 15.582], [0.852, 8.471, 21.83], [3.704, 1.587, 15.062], [0.852, 9.727, 23.413], [6.102, 7.063, 22.31], [6.1, 3.178, 23.771], [9.636, 0.832, 18.386], [2.7, 9.628, 19.912], [7.122, 7.81, 17.678], [4.353, 5.946, 22.014], [2.602, 8.433, 23.784], [3.349, 9.405, 17.49], [9.555, 5.968, 15.321], [7.548, 1.752, 15.737], [10.224, 10.435, 14.725], [10.292, 4.376, 15.57], [0.615, 4.285, 13.95], [9.023, 8.39, 14.317], [3.224, 7.478, 15.711], [7.416, 5.069, 18.837], [4.603, 7.265, 17.841], [7.401, 8.792, 12.272], [2.712, 8.473, 13.85], [10.304, 1.51, 12.702], [3.539, 0.393, 11.796], [0.802, 2.011, 18.27], [1.764, 1.672, 14.296], [2.837, 5.367, 17.233], [9.87, 6.856, 13.872], [0.89, 4.516, 16.876], [7.92, 0.139, 14.199], [1.003, 2.786, 13.213], [9.139, 3.11, 15.442]]}, "structure_after_r2SCAN": {"cell_angstrom": [10.5, 10.5, 29.0], "elements": "Si O O O O O Si Si Si O O Si O O O O Si O Si O O Si Si O O O Si O O Si O O Si Si O Si O Si O O Si Si Si O O O O O Si O O O O O O O O O Si O O O Si O Si O Si O O O Si O Hf Hf Hf O O O O O O O O O O O O Hf Hf Hf O O Hf Hf Hf O Hf Hf O Hf Hf O O O O O Hf O O O Hf Hf O Hf O O O Hf O Hf O O O O O O O O Hf O O O O O O Hf Hf Hf O Hf O O O O O O Ho Ho Ge O O O O O O Ho O Ge O O Ho Ge O O Ge O", "tags": "1110001011101001010110000001010001111000110010010101001010110110100101012222112221122111111211222121212111221111211122122111122222122121222111221111111111111111111111", "positions_angstrom": [[9.548, 6.122, 10.96], [8.922, 5.167, 9.798], [5.628, 9.06, 9.988], [1.648, 9.165, 5.539], [3.771, 7.743, 5.161], [7.476, 1.032, 5.802], [4.933, 4.182, 14.914], [8.667, 5.42, 8.215], [2.056, 8.303, 16.594], [1.738, 10.336, 12.018], [5.154, 3.697, 10.998], [5.131, 8.196, 5.948], [4.979, 4.765, 13.37], [7.151, 5.95, 8.095], [3.136, 3.356, 7.105], [9.165, 7.631, 10.473], [9.757, 3.975, 6.193], [8.955, 5.996, 12.464], [4.71, 3.02, 7.077], [3.402, 3.976, 15.412], [1.981, 4.296, 9.287], [0.182, 9.459, 6.155], [2.316, 7.725, 5.858], [6.136, 0.165, 7.824], [9.752, 8.157, 5.818], [8.655, 4.036, 7.382], [6.038, 0.501, 6.265], [3.976, 9.066, 11.957], [9.465, 2.635, 5.388], [1.755, 4.617, 10.862], [4.958, 1.707, 6.139], [1.26, 6.576, 5.438], [10.224, 6.617, 6.003], [4.703, 8.053, 10.856], [3.084, 5.228, 11.54], [5.043, 2.302, 10.145], [1.342, 7.317, 17.655], [5.891, 5.716, 7.107], [1.317, 1.88, 8.406], [0.708, 3.971, 6.91], [6.484, 10.335, 9.408], [4.668, 5.046, 11.827], [0.189, 0.71, 8.565], [9.818, 6.382, 7.574], [4.091, 1.34, 12.987], [0.458, 9.828, 7.731], [9.933, 0.17, 5.439], [6.24, 1.194, 10.291], [9.016, 1.282, 6.156], [1.438, 3.19, 11.587], [6.062, 6.858, 5.932], [0.018, 0.571, 10.115], [9.345, 1.273, 7.776], [4.539, 5.926, 7.998], [3.521, 7.635, 9.815], [2.402, 7.455, 7.468], [9.686, 9.627, 12.005], [9.585, 5.311, 5.265], [0.21, 0.316, 11.653], [3.701, 1.32, 10.328], [4.741, 8.423, 7.519], [5.228, 6.603, 11.447], [7.396, 9.008, 13.853], [5.104, 2.772, 8.621], [8.48, 8.946, 11.106], [5.697, 9.625, 5.442], [1.774, 3.389, 7.975], [0.622, 5.751, 10.972], [5.662, 4.224, 6.507], [5.459, 2.611, 15.033], [3.788, 7.325, 8.275], [7.992, 9.849, 9.833], [4.116, 4.293, 23.323], [7.616, 9.545, 23.341], [5.866, 1.628, 22.226], [7.616, 0.513, 21.949], [2.366, 6.924, 20.13], [7.639, 1.992, 17.997], [5.867, 8.251, 23.71], [4.117, 3.04, 21.738], [7.619, 8.294, 21.756], [6.153, 8.397, 14.661], [3.886, 9.929, 14.901], [5.864, 5.44, 23.756], [5.862, 0.194, 23.762], [5.829, 5.188, 15.798], [5.98, 2.193, 20.092], [2.215, 0.528, 18.44], [3.998, 8.094, 19.593], [5.956, 5.82, 17.678], [5.801, 6.997, 20.117], [4.116, 0.512, 21.941], [5.003, 8.85, 16.259], [0.63, 3.237, 19.628], [4.115, 9.547, 23.338], [0.615, 0.514, 21.942], [0.616, 4.294, 23.329], [7.882, 3.328, 19.662], [4.118, 8.292, 21.755], [6.088, 0.654, 18.677], [7.614, 4.292, 23.327], [0.769, 7.402, 13.36], [2.366, 0.197, 23.759], [4.563, 4.372, 18.187], [9.156, 0.408, 16.365], [2.286, 4.224, 19.175], [2.367, 6.882, 22.236], [9.362, 3.001, 23.702], [9.355, 1.785, 20.109], [4.184, 1.373, 18.563], [3.99, 3.078, 19.592], [0.779, 8.113, 19.578], [9.369, 8.253, 23.712], [7.437, 8.134, 19.49], [9.568, 4.354, 19.668], [0.354, 9.765, 18.488], [7.616, 5.768, 21.943], [9.365, 1.631, 22.23], [5.498, 9.443, 19.427], [9.367, 6.884, 22.237], [2.368, 5.441, 23.756], [7.914, 10.039, 19.086], [9.352, 7.48, 19.952], [5.91, 0.07, 16.727], [2.31, 1.842, 20.13], [2.367, 3.001, 23.694], [0.611, 3.04, 21.744], [9.367, 0.196, 23.763], [2.366, 1.63, 22.225], [7.615, 3.041, 21.741], [2.599, 1.218, 16.636], [9.366, 5.441, 23.756], [0.617, 5.765, 21.942], [1.169, 9.136, 15.497], [0.616, 8.291, 21.755], [3.564, 1.508, 15.037], [0.616, 9.548, 23.337], [5.866, 6.883, 22.235], [5.864, 2.999, 23.696], [9.419, 0.662, 18.31], [2.462, 9.45, 19.821], [6.886, 7.673, 17.614], [4.117, 5.766, 21.938], [2.366, 8.253, 23.709], [3.133, 9.267, 17.395], [9.446, 5.932, 15.315], [7.384, 1.646, 15.69], [10.043, 10.323, 14.64], [10.099, 4.297, 15.548], [0.422, 4.218, 13.928], [8.857, 8.328, 14.282], [3.03, 7.387, 15.594], [7.166, 4.908, 18.853], [4.342, 7.097, 17.778], [7.3, 8.725, 12.211], [2.542, 8.435, 13.784], [10.188, 1.467, 12.679], [3.461, 0.359, 11.782], [0.583, 1.832, 18.195], [1.663, 1.627, 14.242], [2.638, 5.235, 17.214], [9.731, 6.804, 13.855], [0.718, 4.368, 16.836], [7.748, 0.063, 14.139], [0.876, 2.746, 13.194], [8.896, 3.079, 15.414]]}, "notes_on_the_results": {"known_limit": "Where our DFT code holds a lanthanide's 4f shell in the core, it uses pslibrary's PAW files with an added f projector. That projector was set by agreement with VASP, so a repeat in VASP isn't wholly independent. "}, "run_times": ["melt and quench of 2 cells with the learned potential PET-MAD, 64 runs (166 atoms): 2,345 to 5,804 s each on 4 vCPUs (AMD EPYC, Intel Xeon).", "r²SCAN relaxation in our DFT code, 127 runs (166 atoms): 104 to 1,293 s each on 16 vCPUs (AMD EPYC, Intel Xeon).", "HSE06 single point in our DFT code, 4 runs (166 atoms): 643 to 992 s each on 16 vCPUs (AMD EPYC)."]}